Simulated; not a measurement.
{"formula": "SrSnS2", "space_group": "Cm", "property": "band gap", "method": {"name": "HSE06, without phonons or spin–orbit coupling, but for the values that name the coupling", "program": "dft", "known_error": "In our tests on 27 semiconductors to which it gave under 1 eV, HSE06 missed the measured gap by 0.2 eV on average."}, "notes": ["The change that spin–orbit coupling makes to the gap is from HSE06 made self-consistent with it.", "Coordinates of k are in the reciprocal axes of the conventional cell."], "structure": {"cell": {"a": 5.958, "b": 5.909, "c": 5.965, "beta": 95.07}, "sites": [["Sr", "2a", 0, 0, 0], ["Sn", "2a", 0.517, 0, 0.4958], ["S", "2a", 0.0749, 0, 0.5029], ["S", "2a", 0.5035, 0, 0.06]], "relaxed_in": "r²SCAN+rVV10", "starting_structure": "a calculated one from the Alexandria database"}, "values": {"band_gap_eV": 0.84, "gap_type": "direct", "valence_top_at": "zone-boundary point k = (0.5, 0.5, −0.5)", "conduction_bottom_at": "zone-boundary point k = (0.5, 0.5, −0.5)", "least_direct_gap_eV": 0.84, "band_gap_with_spin_orbit_eV": 0.84, "least_direct_gap_with_spin_orbit_eV": 0.84}, "ground_state": {"method": "r²SCAN+rVV10", "program": "dft", "energy_above_hull_meV_per_atom": 30, "band_gap_eV": 0.62, "band_gap_with_spin_orbit_eV": 0.63, "magnetic_order": "none"}, "notes_on_the_results": {"notes": ["The remaining notes are on the crystal's structure and ground state.", "The crystal lies 30 meV per atom above another structure of this formula, one built by analogy with a form of BaSnS₂, in space group P2_1/c."]}, "run_times": {"this_property": ["HSE06 single point with band energies (4 atoms, 147 k-points, bands at 2 k-points): 12 s on 16 vCPUs (AMD EPYC).", "HSE06 single point (4 atoms, 32 k-points): 6 s on 16 vCPUs (AMD EPYC).", "HSE06+SOC single point (4 atoms, 32 k-points): 22 s on 16 vCPUs (AMD EPYC).", "Together these used 11 vCPU-minutes."]}}